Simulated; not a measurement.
{"material": "amorphous SiO₂/largely crystalline HfO₂ with an oxide layer of 75% Tc and 25% Nb", "family": "dipole layers between amorphous silica and largely crystalline hafnia", "design": {"dopant": "Nb", "codopant": "Tc", "share": 75}, "added_cations_1e14_per_cm2": {"Nb": 1.81, "Tc": 5.44}, "method": "Learned potentials made this structure. NEP89 quenched the two films, and PET-MAD relaxed them, and then, with every mass set to 25 u, melted the middle of the stack at 5000 K, held it at 3200 K for 4.5 ps, cooled it to 1400 K in 9 ps and then to 100 K, and relaxed it. r²SCAN at 500 eV (PAW, Γ point, dipole correction) then relaxed it for up to 12 steps, towards 0.12 eV/Å. Atoms tagged 0 stayed where the potentials put them, and those tagged 2 moved as one body. The undoped stacks' and crystalline oxides' values were calculated beforehand in the DFT code, with the same PAW files. A threshold shift is the vacuum step of a blank, which is the same stack with a layer of HfO₂, less this stack's. In trials with Tc alone, no chain of bonds joined the silica to the hafnia in 8 of 11 cells. The shift of such a cell is that of two separate faces with the oxide between them, and not of a bonded gate stack.", "check_against_measurements": "This method missed its check: for six elements, differences between mean shifts were 0.32 V off, where 0.25 was allowed and predicting no change gives 0.44. That supports a large change's direction, and not its size. The other quantities are unchecked. No measured shift was compared for Nb. No measured shift was compared for Tc.", "limits": "There is no silicon channel, gate metal or fixed charge, and the layer was put at the interface by hand. The potentials have no explicit long-range electrostatics. PET-MAD's energies favour large dipoles more than r²SCAN's do, so it probably exaggerates differences between layers. The slab's free faces can set its gap. The melt's height is fixed by an assumed volume for each oxide, which the added thickness mostly repeats.", "note": "This is one small glass. Its step scatters from glass to glass by 0.6 to 1.2 V, depending on the layer, so only the mean of many is a prediction. A state's shares are as the DFT code divides it among the atoms, and another division would give other shares.", "zero_of_the_shifts": "The blank only adds HfO₂ to HfO₂, which should shift nothing, yet its vacuum step lies 0.26 ± 0.05 V from that of the stack with no layer, for an unknown cause. So the zero of these shifts is unsure by about that much, and those from the blank were mostly more negative than the measured ones.", "r2SCAN": {"vacuum_step_hafnia_less_silica_eV": -1.452, "slab_gap_eV": 1.18, "highest_filled_state_shares": {"Si": 0.0, "O": 0.95, "Hf": 0.05, "Tc": 0.0, "Nb": 0.0}, "lowest_empty_state_shares": {"Si": 0.0, "O": 0.49, "Hf": 0.02, "Tc": 0.48, "Nb": 0.01}, "threshold_shift_V": -0.164, "largest_force_left_eV_per_angstrom": 0.066, "dopants": {"Nb": {"effective_coordination_number": 4.39, "oxygen_bond_angstrom": 1.91, "share_of_its_oxygens_on_Si": 0.0, "share_of_its_oxygens_on_Hf": 0.73}, "Tc": {"effective_coordination_number": 3.91, "oxygen_bond_angstrom": 1.715, "share_of_its_oxygens_on_Si": 0.0, "share_of_its_oxygens_on_Hf": 0.38}}, "Si_O_Si_bridges": 48, "oxygens_on_one_Si": 0, "O_O_bonds": 0}, "structure_from_the_learned_potentials": {"cell_angstrom": [10.5, 10.5, 32.0], "elements": "Si O Si O O O O O O Si O O O O Si Si O Si O Si O O O O Si O Si Si O O Si O O Si Si Si O O O Si O Si O O O Si Si Si Si O O O O O O O O O O O Si Si O O Si O O Si O O O O Hf O O O O O O O O O O O Hf Hf Hf O Hf O O O O O Hf Hf O O Hf O Hf O O O Hf O O O O Hf Hf O O Hf O O O O Hf Hf O O Hf Hf O O Hf O O Hf O O O Hf Hf O O O Hf O Hf O Hf O O O O O O O O O O O Tc Nb O O O O Tc O O Tc Tc O Tc O O O Tc O O O O O O Nb", "tags": "1110101011001010111000011000011000001001101011011110011011100010000111001111212221121112122211122121222212112221222121112112111221111221122122221111111111111111111111111111111111", "positions_angstrom": [[5.223, 9.532, 11.593], [10.165, 1.113, 10.374], [2.529, 8.887, 11.602], [9.895, 1.526, 6.314], [6.048, 2.805, 12.448], [2.95, 8.216, 5.592], [3.968, 8.84, 12.377], [3.954, 6.67, 9.017], [8.612, 2.314, 12.304], [9.74, 1.207, 11.966], [7.539, 0.433, 5.545], [5.524, 9.154, 5.517], [1.513, 7.636, 11.87], [8.316, 4.594, 7.957], [8.006, 9.312, 11.636], [4.426, 3.384, 8.84], [5.632, 8.88, 20.347], [7.229, 4.526, 9.135], [1.93, 2.185, 10.629], [0.412, 2.685, 6.857], [1.203, 8.597, 7.503], [1.874, 0.763, 8.481], [1.94, 2.366, 6.44], [7.472, 5.921, 9.954], [8.341, 6.138, 11.322], [10.326, 4.081, 6.292], [7.068, 9.426, 5.987], [8.041, 10.284, 8.587], [0.317, 2.795, 8.486], [5.379, 8.666, 10.21], [2.001, 1.462, 12.089], [9.375, 7.399, 7.537], [2.1, 6.208, 7.086], [9.219, 7.242, 5.92], [4.06, 9.236, 6.246], [2.875, 1.327, 7.291], [0.56, 1.7, 12.812], [3.12, 4.274, 8.511], [8.546, 5.795, 5.595], [7.475, 3.368, 11.859], [6.598, 9.503, 12.427], [1.636, 7.568, 6.313], [8.223, 7.71, 11.695], [5.764, 4.244, 8.486], [7.48, 3.351, 10.232], [4.745, 2.14, 11.721], [8.265, 1.59, 6.422], [4.146, 8.258, 9.244], [0.64, 6.881, 10.696], [4.952, 0.598, 11.25], [7.781, 9.956, 10.139], [0.289, 7.352, 5.387], [3.415, 0.221, 6.248], [9.956, 5.921, 11.235], [2.827, 8.835, 10.0], [9.588, 9.929, 8.251], [7.8, 4.924, 12.314], [3.4, 2.065, 12.685], [9.17, 10.214, 12.326], [7.849, 1.303, 8.001], [10.303, 8.498, 8.301], [2.657, 5.803, 8.561], [1.527, 5.986, 9.697], [7.112, 9.356, 7.619], [8.732, 4.411, 6.414], [4.313, 8.902, 7.798], [8.168, 8.371, 5.386], [0.916, 1.671, 9.477], [1.951, 10.34, 11.96], [10.457, 8.088, 9.844], [4.19, 2.051, 7.937], [7.878, 3.098, 5.921], [0.426, 4.561, 21.278], [4.043, 3.283, 22.938], [0.683, 6.05, 22.831], [7.505, 3.087, 22.652], [0.627, 4.22, 26.613], [7.008, 3.088, 20.041], [4.128, 4.22, 26.614], [0.628, 9.469, 26.614], [9.38, 1.811, 24.604], [9.095, 1.976, 18.501], [1.649, 6.22, 20.415], [7.628, 9.468, 26.613], [7.556, 10.008, 21.192], [5.816, 7.027, 22.409], [4.124, 9.979, 21.359], [4.129, 9.468, 26.614], [2.706, 7.132, 22.369], [5.879, 9.786, 24.794], [5.876, 1.813, 24.604], [9.379, 9.785, 24.793], [3.146, 6.945, 14.933], [6.962, 3.305, 17.374], [0.647, 10.148, 21.215], [2.377, 8.318, 26.184], [4.125, 7.028, 26.551], [10.129, 0.287, 16.638], [9.379, 3.069, 26.186], [4.353, 8.482, 22.74], [4.129, 5.653, 25.084], [7.63, 4.219, 26.614], [7.631, 7.027, 26.554], [4.13, 1.779, 26.561], [9.182, 7.145, 22.573], [2.378, 4.538, 24.795], [7.806, 0.518, 22.974], [4.008, 0.708, 22.961], [9.379, 4.533, 24.791], [5.879, 3.068, 26.187], [9.379, 8.318, 26.185], [5.907, 0.642, 21.267], [0.628, 7.027, 26.558], [4.13, 0.406, 25.088], [2.372, 7.064, 24.6], [3.985, 3.05, 17.934], [0.629, 1.778, 26.56], [8.463, 8.636, 19.727], [5.179, 4.181, 16.821], [9.201, 2.093, 22.46], [2.38, 1.816, 24.606], [9.499, 3.365, 20.768], [5.075, 7.247, 19.175], [2.378, 3.07, 26.189], [4.168, 5.917, 23.05], [7.474, 8.353, 22.325], [2.42, 2.252, 22.603], [5.88, 4.536, 24.796], [5.879, 7.062, 24.602], [5.719, 2.279, 22.516], [7.926, 7.098, 17.345], [2.326, 8.86, 21.305], [10.229, 8.695, 22.083], [7.63, 0.403, 25.087], [0.628, 5.655, 25.084], [4.581, 2.633, 20.589], [2.048, 3.535, 20.54], [7.628, 1.777, 26.556], [0.63, 0.406, 25.087], [5.339, 8.705, 17.561], [7.631, 5.653, 25.085], [9.382, 7.061, 24.602], [5.878, 8.318, 26.184], [2.38, 9.79, 24.797], [4.516, 3.027, 10.402], [4.196, 6.701, 20.82], [7.95, 7.533, 14.55], [0.711, 0.722, 22.915], [3.935, 5.587, 12.658], [0.086, 7.191, 18.296], [5.063, 0.746, 16.421], [5.022, 5.756, 17.856], [4.012, 4.247, 15.205], [1.956, 5.218, 17.82], [3.145, 5.45, 14.145], [3.206, 2.401, 19.504], [4.023, 0.358, 19.035], [2.207, 9.936, 16.765], [0.652, 9.814, 19.101], [9.399, 5.463, 15.562], [8.099, 3.291, 18.776], [0.601, 3.284, 22.789], [6.796, 0.402, 18.488], [7.982, 6.339, 15.719], [1.666, 6.619, 18.69], [1.554, 4.962, 13.883], [0.982, 0.21, 17.625], [2.441, 0.956, 20.89], [6.819, 6.471, 19.971], [8.888, 4.86, 18.557], [5.303, 10.424, 17.86], [9.304, 0.613, 20.947], [7.517, 5.939, 22.963], [1.554, 1.776, 18.148], [9.5, 6.179, 20.766], [2.975, 7.729, 18.482], [6.603, 5.293, 15.525], [8.5, 6.892, 19.28]]}, "structure_after_r2SCAN": {"cell_angstrom": [10.5, 10.5, 32.0], "elements": "Si O Si O O O O O O Si O O O O Si Si O Si O Si O O O O Si O Si Si O O Si O O Si Si Si O O O Si O Si O O O Si Si Si Si O O O O O O O O O O O Si Si O O Si O O Si O O O O Hf O O O O O O O O O O O Hf Hf Hf O Hf O O O O O Hf Hf O O Hf O Hf O O O Hf O O O O Hf Hf O O Hf O O O O Hf Hf O O Hf Hf O O Hf O O Hf O O O Hf Hf O O O Hf O Hf O Hf O O O O O O O O O O O Tc Nb O O O O Tc O O Tc Tc O Tc O O O Tc O O O O O O Nb", "tags": "1110101011001010111000011000011000001001101011011110011011100010000111001111212221121112122211122121222212112221222121112112111221111221122122221111111111111111111111111111111111", "positions_angstrom": [[5.222, 9.52, 11.585], [10.171, 1.102, 10.376], [2.53, 8.88, 11.591], [9.895, 1.526, 6.314], [6.053, 2.786, 12.429], [2.95, 8.216, 5.592], [3.967, 8.829, 12.369], [3.954, 6.67, 9.017], [8.617, 2.306, 12.29], [9.742, 1.194, 11.964], [7.539, 0.433, 5.545], [5.524, 9.154, 5.517], [1.517, 7.627, 11.863], [8.316, 4.594, 7.957], [8.0, 9.31, 11.63], [4.426, 3.384, 8.84], [5.401, 8.739, 20.041], [7.228, 4.525, 9.13], [1.923, 2.191, 10.631], [0.412, 2.685, 6.857], [1.203, 8.597, 7.503], [1.874, 0.763, 8.481], [1.94, 2.366, 6.44], [7.465, 5.918, 9.952], [8.335, 6.134, 11.314], [10.326, 4.081, 6.292], [7.068, 9.426, 5.987], [8.041, 10.284, 8.587], [0.317, 2.795, 8.486], [5.384, 8.65, 10.208], [1.999, 1.457, 12.082], [9.375, 7.399, 7.537], [2.1, 6.208, 7.086], [9.219, 7.242, 5.92], [4.06, 9.236, 6.246], [2.875, 1.327, 7.291], [0.56, 1.668, 12.819], [3.12, 4.274, 8.511], [8.546, 5.795, 5.595], [7.479, 3.359, 11.846], [6.593, 9.498, 12.424], [1.636, 7.568, 6.313], [8.214, 7.706, 11.688], [5.764, 4.244, 8.486], [7.484, 3.35, 10.223], [4.747, 2.121, 11.704], [8.265, 1.59, 6.422], [4.15, 8.255, 9.239], [0.637, 6.88, 10.69], [4.952, 0.583, 11.23], [7.773, 9.963, 10.14], [0.289, 7.352, 5.387], [3.415, 0.221, 6.248], [9.952, 5.921, 11.234], [2.832, 8.834, 9.994], [9.588, 9.929, 8.251], [7.798, 4.916, 12.309], [3.407, 2.05, 12.675], [9.166, 10.204, 12.328], [7.849, 1.303, 8.001], [10.303, 8.498, 8.301], [2.657, 5.803, 8.561], [1.524, 5.982, 9.695], [7.112, 9.356, 7.619], [8.732, 4.411, 6.414], [4.313, 8.902, 7.798], [8.168, 8.371, 5.386], [0.916, 1.671, 9.476], [1.957, 10.337, 11.938], [10.457, 8.09, 9.845], [4.19, 2.051, 7.937], [7.878, 3.098, 5.921], [0.314, 4.334, 21.169], [3.902, 3.048, 22.848], [0.559, 5.839, 22.704], [7.373, 2.867, 22.515], [0.488, 3.989, 26.495], [7.048, 2.582, 19.895], [3.99, 3.99, 26.495], [0.489, 9.238, 26.495], [9.241, 1.58, 24.486], [9.192, 1.772, 18.273], [1.52, 5.993, 20.244], [7.49, 9.237, 26.494], [7.447, 9.812, 21.026], [5.698, 6.756, 22.312], [3.974, 9.773, 21.23], [3.991, 9.238, 26.495], [2.593, 6.926, 22.25], [5.74, 9.555, 24.675], [5.738, 1.582, 24.486], [9.241, 9.555, 24.674], [2.812, 6.536, 14.926], [6.984, 3.105, 17.318], [0.518, 9.94, 21.068], [2.239, 8.088, 26.066], [3.986, 6.798, 26.433], [10.284, 0.13, 16.372], [9.241, 2.838, 26.068], [4.245, 8.248, 22.57], [3.99, 5.423, 24.965], [7.492, 3.988, 26.496], [7.492, 6.796, 26.436], [3.991, 1.548, 26.442], [9.046, 6.949, 22.449], [2.24, 4.307, 24.677], [7.713, 0.285, 22.841], [3.835, 0.48, 22.852], [9.241, 4.302, 24.673], [5.74, 2.838, 26.068], [9.241, 8.087, 26.066], [5.758, 0.375, 21.243], [0.49, 6.796, 26.439], [3.992, 0.176, 24.97], [2.234, 6.834, 24.481], [3.952, 2.893, 17.852], [0.491, 1.547, 26.441], [8.397, 8.37, 19.626], [5.194, 3.935, 16.708], [9.059, 1.864, 22.335], [2.242, 1.585, 24.487], [9.41, 3.126, 20.588], [4.946, 7.006, 19.031], [2.24, 2.84, 26.07], [4.024, 5.686, 22.921], [7.3, 8.116, 22.114], [2.282, 2.026, 22.498], [5.741, 4.305, 24.677], [5.741, 6.831, 24.483], [5.581, 2.05, 22.423], [7.815, 6.839, 17.224], [2.18, 8.639, 21.176], [10.076, 8.5, 21.94], [7.491, 0.173, 24.968], [0.49, 5.425, 24.965], [4.554, 2.489, 20.492], [1.976, 3.353, 20.475], [7.49, 1.546, 26.437], [0.492, 0.175, 24.968], [5.316, 8.521, 17.44], [7.492, 5.422, 24.966], [9.243, 6.83, 24.483], [5.74, 8.088, 26.065], [2.241, 9.559, 24.678], [4.509, 3.02, 10.4], [4.066, 6.476, 20.67], [7.87, 7.357, 14.468], [0.593, 0.491, 22.773], [3.968, 5.472, 12.648], [-0.032, 6.978, 18.145], [5.438, 0.631, 16.642], [4.991, 5.544, 17.667], [4.012, 3.968, 15.091], [1.76, 4.929, 17.707], [3.079, 5.122, 14.038], [3.173, 2.247, 19.417], [4.046, 0.238, 18.961], [2.328, 9.775, 16.734], [0.594, 9.65, 18.928], [9.399, 5.322, 15.43], [8.153, 3.01, 18.699], [0.436, 3.063, 22.671], [6.934, -0.011, 18.776], [7.941, 6.121, 15.588], [1.525, 6.363, 18.53], [1.597, 4.454, 13.6], [1.036, 0.051, 17.478], [2.349, 0.767, 20.745], [6.682, 6.265, 19.864], [8.829, 4.648, 18.482], [5.444, 10.165, 18.005], [9.192, 0.41, 20.799], [7.397, 5.715, 22.843], [1.564, 1.619, 18.032], [9.378, 5.94, 20.67], [2.856, 7.427, 18.275], [6.608, 5.028, 15.371], [8.376, 6.636, 19.173]]}, "run_times": ["melt and quench of 2 cells with the learned potential PET-MAD, 64 runs (178 atoms): 2,289 to 5,426 s each on 4 vCPUs (AMD EPYC, Intel Xeon).", "r²SCAN relaxation, 127 runs (178 atoms): 216 to 880 s each on 16 vCPUs (AMD EPYC, Intel Xeon).", "HSE06 single point, 4 runs (178 atoms): 954 to 1,669 s each on 16 vCPUs (AMD EPYC, Intel Xeon)."]}